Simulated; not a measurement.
{"formula": "La2Rh3Ge", "space_group": "R-3m", "property": "orbital make-up of the electronic states", "method": {"name": "r²SCAN, with Löwdin's projections of the states", "program": "our DFT code", "known_error": "In our tests on 61 crystals, our DFT code and VASP agreed within 0.05 eV on a centre and 1 point on a share nine times in ten, but another choice of orbitals often changes a share by 10 to 60% of itself, and typically moves a centre by 0.1 eV, or by 0.3 for an early metal's d and 0.7 for a metal's p."}, "notes": ["Our DFT code projects the states on free atoms' orbitals, made orthogonal by Löwdin's method, and our own script averages over energy, so counts and shares are approximate.", "A shell's centre is the mean energy of the middle 80% of its filled states, over all its element's atoms, and its marks are the means around their 10% and 90% points. Its count includes its share of the bonds, so a formally empty shell has one too.", "Energies are from the Fermi level, and states are counted down to −12 eV, or −17 for La 5d, Ge 4s and Ge 4p. A shell may have gaps between its marks, so its centre is a mean and needn't be a level. Weight in a distant band can pull a mark far out, and the centre too.", "Densities of states are of both spins, and are converged to about 5%, except beside narrow peaks and in dips. Those at the Fermi level are averaged over about 0.1 eV, so beside a steep edge they take in its tail.", "The rest of the states lies in shells that aren't named, such as most elements' outer s, or in no orbital, as between the atoms. Most metals' empty p shells aren't projected on, so their neighbours' counts and shares take in part of that weight.", "The d shell of La is wide enough to take in part of the neighbours' states, so its weight in the filled states and at the Fermi level can be too high.", "The f shell of La is empty in the free atom, so its count is mixed in from other states, and its weight in the filled states and at the Fermi level depends much on the projection."], "structure": {"cell": {"a": 5.73, "c": 12.011}, "sites": [["La", "6c", 0, 0, 0.3681], ["Rh", "9d", 0.5, 0, 0.5], ["Ge", "3a", 0, 0, 0]], "relaxed_in": "r²SCAN", "starting_structure": "a calculated one from the Open Quantum Materials Database"}, "values": {"filled_shells": {"La 5d": {"electrons_per_atom": 2.2, "centre_eV": -2.9, "lower_mark_eV": -5.9, "upper_mark_eV": -0.7}, "La 4f": {"electrons_per_atom": 0.3, "centre_eV": -2.09, "lower_mark_eV": -3.9, "upper_mark_eV": -0.4}, "Rh 4d": {"electrons_per_atom": 8.3, "centre_eV": -2.59, "lower_mark_eV": -4.2, "upper_mark_eV": -1.2}, "Ge 4s": {"electrons_per_atom": 1.3, "centre_eV": -9.48, "lower_mark_eV": -9.9, "upper_mark_eV": -6.9}, "Ge 4p": {"electrons_per_atom": 2.8, "centre_eV": -3.49, "lower_mark_eV": -5.2, "upper_mark_eV": -0.8}}, "states_at_the_fermi_level_per_eV_per_atom": 0.47, "mean_states_per_eV_per_atom_in_ranges_from_the_fermi_level": {"−1.5 to 0 eV": 0.67, "−0.3 to 0 eV": 0.45, "0 to 0.3 eV": 0.5, "0 to 1.5 eV": 0.68}, "shares_at_the_fermi_level_percent": {"Rh 4d": 36, "La 5d": 28, "Ge 4p": 13, "La 4f": 5, "Ge 4s": 1, "the rest": 17}, "states_at_the_fermi_level_per_eV_per_atom_of_its_element": {"La 5d": 0.4, "La 4f": 0.073, "Rh 4d": 0.33, "Ge 4s": 0.04, "Ge 4p": 0.35}}, "ground_state": {"method": "r²SCAN", "program": "our DFT code", "energy_above_hull_meV_per_atom": 16, "magnetic_order": "none"}, "notes_on_the_results": {"notes": ["Within 1.5 eV of the Fermi level the density of states, per eV and atom and averaged over about 0.1 eV, is highest (1.89) at the lower end of that range. Within 1.5 eV of the Fermi level it is lowest (0.43) at −0.25 eV."]}, "run_times": {"this_property": ["Our DFT code, r²SCAN single point with density of states (6 atoms, 8×8×8 k-mesh, 14×14×14 k-mesh for the density of states): 18 s on 16 vCPUs (AMD EPYC)."]}}